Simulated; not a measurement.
{"material": "amorphous B₀.₇Y₀.₃O₁.₅ on GaN", "family": "amorphous insulators on GaN and silicon carbide", "design": {"channel": "GaN", "host": "B", "guest": "Y", "share": 0.3, "nitrogen": 0}, "what": "one cell of amorphous B₀.₇Y₀.₃O₁.₅", "formula": "Y15B35O75", "method": "Quenched from the melt with the learned potential PET-MAD, which also gave the vibrations, and relaxed with its cell in r²SCAN (our DFT code). The gap with vibrations is from one snapshot, so its difference from the gap at rest is noisy. A gap is at Γ. It passes over one filled level for every 20 anions, and up to as many empty ones that are spread over fewer than ten atoms. The optical permittivity is from r²SCAN in VASP.", "check_against_measurements": {"summary": "Barriers for holes were compared with 18 photoemission values from three groups, mostly of simple oxides on GaN. A change of insulator within one group's values was 0.63 eV off, against 1.03 eV for predicting no change, but among the metal oxides alone it was hardly better than predicting no change. Barriers for electrons failed the same check (1.6 eV off, no better than no change), and oxynitrides, the interface's own dipole and the other properties are unchecked.", "properties": {"barrier for holes": {"bar": "missed, with an error in a change of 0.63 eV, where 0.5 was allowed and predicting no change gives 1.03", "least_change_taken_as_resolved": "0.65 eV"}}, "failed": {"barrier for electrons": "an error in a change of 1.63 eV, against a bar of 0.50 and 1.60 for predicting no change"}}, "known_limit": "Against 12 measured cases on GaN and SiC, ten of this method's conduction edges were within about 0.8 eV, as often high as low. MgO's was about 3 eV too low, and that of an oxide of Al and Ti 1.5 eV too high. So a change in the barrier for electrons between insulators was no better than predicting none.", "caveats": ["By our own rule, a cell is partly crystallised if its cations' strongest Bragg peak is over half a perfect crystal's. Glassy ones have 0.15 to 0.4 of it, and some lie between.", "The hybrid's gaps of these glasses can miss those of real films by about 2 eV either way. Silica's is 9.9 eV against a measured 8.9 (Afanas'ev and Stesmans, 2000), and MgO's barriers on GaN are 2.3 eV for holes and 0.1 for electrons, against a measured 1.2 and 2.8 (Supardan and colleagues, 2019)."], "quench_ps": 14.7, "partly_crystallised": false, "density_g_cm3": 3.015, "optical_permittivity_zz": 2.701, "gap_ev": {"r2scan": 5.851, "hse06": 6.429, "dielectric_dependent_pbe0": 8.39, "dielectric_dependent_pbe0_with_vibrations": 8.544}, "cations": {"B": {"anions_around": 2.857, "median_bond_angstrom": 1.364}, "Y": {"anions_around": 7.533, "median_bond_angstrom": 2.357}}, "largest_force_left_ev_angstrom": 0.037, "structure_from_learned_potential": {"lattice_angstrom": [[11.77, 0.0, 0.0], [0.0, 11.77, 0.0], [0.0, 0.0, 11.77]], "sites_fractional": [["O", 0.5732, 0.0188, 0.5787], ["O", 0.4721, 0.7796, 0.385], ["O", 0.3881, 0.3535, 0.3612], ["O", 0.3436, 0.5871, 0.5759], ["B", 0.67, 0.0815, 0.5909], ["Y", 0.6692, 0.8447, 0.4036], ["B", 0.342, 0.254, 0.3223], ["B", 0.8411, 0.4332, 0.2212], ["O", 0.6503, 0.1914, 0.2312], ["O", 0.5961, 0.9554, 0.8306], ["Y", 0.1917, 0.028, 0.3372], ["Y", 0.7447, 0.0507, 0.1468], ["Y", 0.2432, 0.1232, 0.0474], ["O", 0.9281, 0.776, 0.1082], ["O", 0.7766, 0.5057, 0.2941], ["O", 0.3661, 0.038, 0.6922], ["O", 0.9706, 0.9875, 0.5947], ["B", 0.0979, 0.7279, 0.8378], ["B", 0.1862, 0.7593, 0.3718], ["B", 0.002, 0.4339, 0.8255], ["O", 0.4219, 0.6116, 0.2723], ["B", 0.6313, 0.9405, 0.9299], ["B", 0.2222, 0.2504, 0.7882], ["B", 0.1383, 0.5315, 0.1694], ["O", 0.3775, 0.8042, 0.855], ["B", 0.6459, 0.56, 0.4869], ["B", 0.6056, 0.1243, 0.317], ["B", 0.1326, 0.9305, 0.8616], ["O", 0.5806, 0.6071, 0.0901], ["O", 0.4846, 0.4501, 0.7317], ["O", 0.9552, 0.3527, 0.4644], ["O", 0.1491, 0.9557, 0.9705], ["O", 0.3354, 0.2829, 0.0231], ["B", 0.2808, 0.0569, 0.7631], ["O", 0.3543, 0.226, 0.208], ["Y", 0.7249, 0.4841, 0.7578], ["O", 0.1147, 0.4629, 0.3878], ["O", 0.6872, 0.3317, 0.8675], ["B", 0.3615, 0.8162, 0.9677], ["Y", 0.3848, 0.5567, 0.0787], ["O", 0.8368, 0.6363, 0.6952], ["O", 0.7254, 0.6347, 0.4375], ["O", 0.3245, 0.7895, 0.6057], ["B", 0.0259, 0.05, 0.1688], ["B", 0.8265, 0.7859, 0.1583], ["B", 0.3887, 0.3038, 0.1207], ["B", 0.592, 0.692, 0.634], ["O", 0.4388, 0.8705, 0.2191], ["Y", 0.14, 0.8503, 0.6292], ["O", 0.7763, 0.0351, 0.6136], ["O", 0.7006, 0.5878, 0.9224], ["O", 0.2865, 0.1821, 0.3919], ["O", 0.664, 0.1973, 0.5848], ["O", 0.9198, 0.069, 0.1369], ["O", 0.3042, 0.7398, 0.0369], ["O", 0.6274, 0.5845, 0.6016], ["O", 0.6365, 0.0123, 0.3202], ["O", 0.1633, 0.7379, 0.2633], ["B", 0.8689, 0.3273, 0.3924], ["O", 0.7945, 0.8663, 0.2357], ["B", 0.4502, 0.3647, 0.6783], ["B", 0.4914, 0.6947, 0.3005], ["Y", 0.1159, 0.79, 0.0888], ["O", 0.2585, 0.3552, 0.8187], ["O", 0.71, 0.1608, 0.993], ["O", 0.6088, 0.789, 0.5741], ["O", 0.2714, 0.1525, 0.8347], ["B", 0.4217, 0.8781, 0.3363], ["O", 0.2605, 0.6922, 0.4344], ["O", 0.8473, 0.4518, 0.1116], ["O", 0.4036, 0.9154, 0.0228], ["O", 0.7539, 0.3747, 0.6177], ["O", 0.1115, 0.131, 0.1722], ["O", 0.586, 0.4824, 0.4331], ["B", 0.0945, 0.3326, 0.6591], ["O", 0.752, 0.6993, 0.123], ["O", 0.4655, 0.3878, 0.1439], ["O", 0.8897, 0.6746, 0.3337], ["B", 0.9132, 0.684, 0.6393], ["B", 0.3146, 0.693, 0.5435], ["O", 0.0105, 0.0446, 0.4039], ["O", 0.2923, 0.9935, 0.1698], ["B", 0.0469, 0.0314, 0.5121], ["O", 0.1588, 0.0313, 0.5402], ["O", 0.0519, 0.5785, 0.1305], ["O", 0.0616, 0.8475, 0.8169], ["O", 0.8802, 0.3377, 0.2765], ["Y", 0.2931, 0.5068, 0.3945], ["B", 0.8041, 0.6043, 0.3525], ["B", 0.3779, 0.9262, 0.1375], ["O", 0.2711, 0.5213, 0.9263], ["Y", 0.5742, 0.3527, 0.3059], ["B", 0.6461, 0.672, 0.1577], ["B", 0.8567, 0.9724, 0.5603], ["B", 0.0651, 0.3943, 0.462], ["O", 0.6697, 0.9224, 0.0279], ["O", 0.3718, 0.9583, 0.3974], ["O", 0.0215, 0.4031, 0.7133], ["Y", 0.3667, 0.6174, 0.7784], ["B", 0.7333, 0.2875, 0.5517], ["O", 0.5311, 0.7003, 0.7308], ["O", 0.2363, 0.4928, 0.1945], ["B", 0.2064, 0.4367, 0.8869], ["O", 0.1375, 0.2358, 0.7125], ["O", 0.603, 0.7116, 0.2586], ["O", 0.1312, 0.3536, 0.5525], ["O", 0.413, 0.2798, 0.6245], ["O", 0.195, 0.9776, 0.7721], ["B", 0.5968, 0.5925, 0.9673], ["Y", 0.4153, 0.1208, 0.5225], ["O", 0.1719, 0.6908, 0.7595], ["O", 0.0901, 0.4289, 0.9047], ["O", 0.0541, 0.6837, 0.9327], ["Y", 0.4856, 0.8822, 0.6991], ["O", 0.8323, 0.8981, 0.4754], ["O", 0.0623, 0.9412, 0.2072], ["B", 0.6997, 0.2472, 0.931], ["Y", 0.8919, 0.5911, 0.0071], ["Y", 0.9614, 0.8462, 0.342], ["O", 0.9002, 0.4747, 0.8555], ["O", 0.9916, 0.7354, 0.5868], ["O", 0.7673, 0.2858, 0.4353], ["O", 0.4917, 0.5817, 0.9233], ["O", 0.5328, 0.1798, 0.3884], ["O", 0.1339, 0.8451, 0.4292]]}, "structure_after_r2scan": {"lattice_angstrom": [[11.655, -0.247, -0.01], [-0.247, 11.506, 0.082], [-0.01, 0.082, 11.964]], "sites_fractional": [["O", 0.5739, 0.0261, 0.5826], ["O", 0.4692, 0.783, 0.3723], ["O", 0.3933, 0.3519, 0.3436], ["O", 0.3494, 0.5842, 0.5837], ["B", 0.6723, 0.0936, 0.5902], ["Y", 0.6688, 0.8426, 0.4039], ["B", 0.3471, 0.2477, 0.3105], ["B", 0.835, 0.4354, 0.2236], ["O", 0.658, 0.1936, 0.235], ["O", 0.613, 0.9501, 0.8327], ["Y", 0.1935, 0.0209, 0.3306], ["Y", 0.7431, 0.0473, 0.1504], ["Y", 0.2447, 0.1158, 0.0444], ["O", 0.931, 0.7762, 0.1022], ["O", 0.7563, 0.5, 0.2911], ["O", 0.3706, 0.043, 0.6956], ["O", 0.9751, 0.9942, 0.5958], ["B", 0.0973, 0.7234, 0.8402], ["B", 0.1928, 0.7546, 0.3767], ["B", 0.993, 0.4319, 0.8256], ["O", 0.4184, 0.6082, 0.2683], ["B", 0.6425, 0.933, 0.9322], ["B", 0.2191, 0.2534, 0.7884], ["B", 0.134, 0.5246, 0.1743], ["O", 0.3817, 0.8044, 0.8562], ["B", 0.6345, 0.5588, 0.4891], ["B", 0.6097, 0.1254, 0.3202], ["B", 0.1262, 0.9287, 0.8582], ["O", 0.5715, 0.6206, 0.083], ["O", 0.498, 0.4381, 0.7332], ["O", 0.9647, 0.3396, 0.4707], ["O", 0.1409, 0.9548, 0.9654], ["O", 0.3333, 0.2873, 0.0239], ["B", 0.2832, 0.0602, 0.7634], ["O", 0.3654, 0.2113, 0.2006], ["Y", 0.7132, 0.486, 0.7601], ["O", 0.1249, 0.4585, 0.3917], ["O", 0.6847, 0.3201, 0.8603], ["B", 0.3657, 0.8199, 0.9662], ["Y", 0.3789, 0.5495, 0.0775], ["O", 0.8256, 0.6513, 0.7027], ["O", 0.7184, 0.6325, 0.4362], ["O", 0.3269, 0.7896, 0.6097], ["B", 0.0229, 0.0488, 0.1711], ["B", 0.8328, 0.7845, 0.1584], ["B", 0.396, 0.2995, 0.1168], ["B", 0.5871, 0.6931, 0.6331], ["O", 0.4504, 0.8903, 0.2107], ["Y", 0.1421, 0.8469, 0.63], ["O", 0.782, 0.0524, 0.6058], ["O", 0.699, 0.587, 0.9258], ["O", 0.2862, 0.1801, 0.3835], ["O", 0.6648, 0.2118, 0.5875], ["O", 0.9188, 0.0746, 0.1369], ["O", 0.3129, 0.7414, 0.04], ["O", 0.6204, 0.5851, 0.601], ["O", 0.639, 0.0108, 0.325], ["O", 0.1786, 0.7378, 0.2681], ["B", 0.8767, 0.3333, 0.3967], ["O", 0.8026, 0.8628, 0.2381], ["B", 0.4542, 0.3624, 0.6698], ["B", 0.4893, 0.6957, 0.2932], ["Y", 0.1219, 0.7929, 0.098], ["O", 0.2531, 0.3636, 0.8172], ["O", 0.6989, 0.1531, 0.9959], ["O", 0.5988, 0.7909, 0.569], ["O", 0.2745, 0.1576, 0.8324], ["B", 0.4267, 0.8862, 0.3254], ["O", 0.2622, 0.6858, 0.4432], ["O", 0.8361, 0.4494, 0.115], ["O", 0.4034, 0.9276, 0.0168], ["O", 0.7579, 0.397, 0.6107], ["O", 0.1174, 0.1266, 0.1692], ["O", 0.5669, 0.4824, 0.4371], ["B", 0.0905, 0.3342, 0.6659], ["O", 0.7545, 0.6947, 0.1254], ["O", 0.476, 0.3855, 0.1391], ["O", 0.8869, 0.6639, 0.3334], ["B", 0.9034, 0.6912, 0.64], ["B", 0.3174, 0.6902, 0.5494], ["O", 0.0204, 0.0443, 0.4076], ["O", 0.2723, 0.9627, 0.1601], ["B", 0.0573, 0.0346, 0.5146], ["O", 0.1708, 0.0311, 0.5419], ["O", 0.0493, 0.5774, 0.1389], ["O", 0.056, 0.8416, 0.8121], ["O", 0.8935, 0.356, 0.2851], ["Y", 0.3063, 0.4998, 0.4023], ["B", 0.7931, 0.5983, 0.3516], ["B", 0.3751, 0.9233, 0.1305], ["O", 0.2619, 0.5257, 0.9299], ["Y", 0.5819, 0.3583, 0.3017], ["B", 0.6439, 0.6764, 0.1537], ["B", 0.8594, 0.9828, 0.5598], ["B", 0.0742, 0.3911, 0.4692], ["O", 0.6741, 0.9106, 0.0307], ["O", 0.3741, 0.9617, 0.3877], ["O", 0.0139, 0.4012, 0.716], ["Y", 0.3663, 0.614, 0.7823], ["B", 0.7352, 0.3045, 0.5504], ["O", 0.5351, 0.7008, 0.7334], ["O", 0.2317, 0.4831, 0.1935], ["B", 0.1971, 0.4382, 0.8885], ["O", 0.1302, 0.234, 0.7181], ["O", 0.6025, 0.7138, 0.2537], ["O", 0.137, 0.3632, 0.5649], ["O", 0.4044, 0.2882, 0.6074], ["O", 0.1953, 0.9767, 0.7721], ["B", 0.5932, 0.592, 0.9666], ["Y", 0.4094, 0.1188, 0.5185], ["O", 0.168, 0.686, 0.7607], ["O", 0.0802, 0.4229, 0.9054], ["O", 0.0614, 0.6828, 0.9395], ["Y", 0.4914, 0.8872, 0.7033], ["O", 0.83, 0.9033, 0.48], ["O", 0.0499, 0.938, 0.2153], ["B", 0.6929, 0.238, 0.9291], ["Y", 0.8914, 0.5902, 0.008], ["Y", 0.9594, 0.8422, 0.3573], ["O", 0.8933, 0.4766, 0.8539], ["O", 0.9838, 0.7361, 0.5798], ["O", 0.7684, 0.2998, 0.4356], ["O", 0.4888, 0.5697, 0.9209], ["O", 0.536, 0.1791, 0.3889], ["O", 0.1374, 0.8395, 0.4318]]}, "run_times": ["r²SCAN and HSE06 on the channel's crystal in our DFT code (4 atoms): 11 s on 16 vCPUs (Intel Xeon).", "melt, quench and vibrations of the glass with PET-MAD, 6 runs (125 atoms): 1,434 to 1,742 s each on 4 vCPUs (Intel Xeon).", "r²SCAN relaxation of the glass in our DFT code, 6 runs (125 atoms): 213 to 490 s each on 16 vCPUs (AMD EPYC, Intel Xeon).", "levels of the glass in our DFT code, once with HSE06 and twice with dielectric-dependent PBE0, 6 runs (125 atoms): 249 to 910 s each on 16 vCPUs (AMD EPYC, Intel Xeon).", "melt and quench of the insulator on the channel with PET-MAD, 10 runs (302 atoms): 720 to 1,773 s each on 16 vCPUs (AMD EPYC, Intel Xeon).", "r²SCAN relaxation of the stack in our DFT code, 10 runs (392 atoms): 512 to 1,611 s each on 16 vCPUs (AMD EPYC, Intel Xeon)."]}